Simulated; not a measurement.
{"formula": "La2MgAu4Ga3", "space_group": "P-4m2", "property": "plasma frequency and Fermi velocity", "method": {"name": "r²SCAN", "program": "The DFT code and BoltzTraP2 26.3.1", "known_error": "In our tests on 28 metals, its plasma frequencies missed the measured ones by 13% in the median and were mostly too high, most of all in the magnets Fe and FeSn, at 1.7 and 2.6 times the measured."}, "notes": ["BoltzTraP2 interpolated the bands from 1560 irreducible k-points. The sums over the Fermi surface are at 300 K, without spin–orbit coupling. The plasma frequency is Drude's, unscreened. All electrons are taken to have one mean free path λ, which isn't calculated. Correlations that make electrons heavier are left out."], "structure": {"cell": {"a": 4.474, "c": 10.645}, "sites": [["La", "2g", 0, 0.5, 0.2593], ["Mg", "1a", 0, 0, 0], ["Au", "1c", 0.5, 0.5, 0.5], ["Au", "1d", 0, 0, 0.5], ["Au", "2g", 0, 0.5, 0.8653], ["Ga", "1b", 0.5, 0.5, 0], ["Ga", "2g", 0, 0.5, 0.6289]], "relaxed_in": "r²SCAN", "starting_structure": "a calculated one from the Alexandria database"}, "values": {"plasma_frequency_eV": 4.16, "rms_fermi_velocity_1e5_m_per_s": 5.12, "resistivity_times_mean_free_path_1e-16_ohm_m2": 15.4, "lowest_plasma_frequency_eV": 3.23, "highest_plasma_frequency_eV": 4.56, "resistivity_times_mean_free_path_along_best_axis_1e-16_ohm_m2": 12.6, "resistivity_times_mean_free_path_along_worst_axis_1e-16_ohm_m2": 27.7}, "ground_state": {"method": "r²SCAN", "program": "dft", "energy_above_hull_meV_per_atom": 35, "magnetic_order": "none"}, "notes_on_the_results": {"notes": ["The plasma frequency is 4.56 eV in the ab plane and 3.23 along c, with a root mean square of 4.16. On their own k-mesh, these sums have 0.54 states per eV and atom at the Fermi level.", "The resistivity times λ is 12.6 × 10⁻¹⁶ Ω m² in the ab plane and 27.7 along c, with a harmonic mean of 15.4."]}, "run_times": {"this_property": ["r²SCAN single point with band energies (10 atoms, 200 k-points, bands at 50 k-points): 27 s on 4 vCPUs (AMD EPYC).", "r²SCAN single point with band energies, 9 runs (10 atoms, 200 k-points): from 16 s (bands at 105 k-points) to 67 s (bands at 780 k-points) on 16 vCPUs (AMD EPYC), summing to 5.4 min.", "BoltzTraP2, band interpolation and Boltzmann transport, 5 runs (10 atoms): from 4 s (7 bands, 50 irreducible k-points) to 18 s (8 bands, 1,560 irreducible k-points) on 4 vCPUs (Intel Xeon), summing to 40 s.", "Together these used 91 vCPU-minutes."]}}